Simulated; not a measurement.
{"formula": "SrIr2PdGa4", "space_group": "R-3m", "property": "plasma frequency and Fermi velocity", "method": {"name": "r²SCAN", "program": "The DFT code and BoltzTraP2 26.3.1", "known_error": "In our tests on 28 metals, its plasma frequencies missed the measured ones by 13% in the median and were mostly too high, most of all in the magnets Fe and FeSn, at 1.7 and 2.6 times the measured."}, "notes": ["BoltzTraP2 interpolated the bands from 438 irreducible k-points. The sums over the Fermi surface are at 300 K, without spin–orbit coupling. The plasma frequency is Drude's, unscreened. All electrons are taken to have one mean free path λ, which isn't calculated. Correlations that make electrons heavier are left out."], "values": {"plasma_frequency_eV": 4.7, "rms_fermi_velocity_1e5_m_per_s": 6.55, "resistivity_times_mean_free_path_1e-16_ohm_m2": 16.9, "lowest_plasma_frequency_eV": 2.01, "highest_plasma_frequency_eV": 5.58, "resistivity_times_mean_free_path_along_best_axis_1e-16_ohm_m2": 12.7, "resistivity_times_mean_free_path_along_worst_axis_1e-16_ohm_m2": 49.4}, "structure": {"cell": {"a": 4.253, "c": 27.714}, "sites": [["Sr", "3a", 0, 0, 0], ["Ir", "6c", 0, 0, 0.2281], ["Pd", "3b", 0, 0, 0.5], ["Ga", "6c", 0, 0, 0.1319], ["Ga", "6c", 0, 0, 0.4066]], "relaxed_in": "r²SCAN", "starting_structure": "a calculated one from the Alexandria database"}, "ground_state": {"method": "r²SCAN", "program": "dft", "energy_above_hull_meV_per_atom": 95, "magnetic_order": "none"}, "notes_on_the_results": {"notes": ["The plasma frequency is 5.58 eV in the ab plane and 2.01 along c, with a root mean square of 4.70. On their own k-mesh, these sums have 0.36 states per eV and atom at the Fermi level.", "The resistivity times λ is 12.7 × 10⁻¹⁶ Ω m² in the ab plane and 49.4 along c, with a harmonic mean of 16.9."]}, "run_times": {"this_property": ["r²SCAN single point with band energies (8 atoms, 392 k-points, bands at 66 k-points): 18 s on 4 vCPUs (AMD EPYC).", "r²SCAN single point with band energies, 4 runs (8 atoms, 392 k-points): from 10 s (bands at 169 k-points) to 15 s (bands at 320 k-points) on 16 vCPUs (AMD EPYC), summing to 54 s.", "BoltzTraP2, band interpolation and Boltzmann transport, 3 runs (8 atoms, 5 bands): from 8 s (66 irreducible k-points) to 8 s (438 irreducible k-points) on 4 vCPUs (AMD EPYC), summing to 24 s.", "Together these used 17 vCPU-minutes."]}}